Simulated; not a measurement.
{"formula": "Ti3FePd2Al3", "space_group": "P-62m", "property": "optical response and colour of a metal", "method": {"name": "r²SCAN", "program": "dft", "known_error": "In our tests on 21 metals, its reflectance near 633 nm missed the measured one by 4 percentage points in the median, but by 19 to 28 in copper, TiN and AuAl₂, and in an earlier test by 38 in VN."}, "notes": ["The spectrum is that of independent particles, without local fields or spin–orbit coupling. The free electrons' damping isn't calculated, but taken as 0.1 eV. The transitions between bands are smeared by 0.1 eV, and their lifetimes, which would smooth peaks and dips, are left out.", "A reflectance is a flat surface's at normal incidence, and the colour is that of its mirror reflection in daylight. They and ε are means over polarisations. The film is free-standing and has that mean ε, and the sunlight is AM1.5G. The sphere is far smaller than the wavelength, and a value for a range is a mean over photon energy. The dip is the lowest clear local minimum from 390 to 750 nm, and its place is only rough.", "These are the figures of the magnetic order that is given, and can change much with that order. The plasma energy and colour can be far off if the moments are false.", "The lowest plasmon is taken as the first energy at which ε₁ rises through zero with an ε₂ under 2, or under 5 if that zero is sharp. The strongest peak of energy loss can lie far higher. Over 8 eV ε₁ often grazes zero, so the plasmon can be many eV wide, and another zero could have counted. Its energy hasn't been tested against measurement.", "The remaining notes are on the crystal's structure and ground state.", "r²SCAN puts the magnetic metals Cr, Fe and Co too low in energy beside many of their compounds, so one that has been made can seem unstable, most of all where that element is among its competing phases.", "r²SCAN can give a metal moments that are too large, or that the real one lacks, and can choose the wrong order."], "structure": {"cell": {"a": 7.313, "c": 2.914}, "sites": [["Ti", "3f", 0.2598, 0, 0], ["Fe", "1b", 0, 0, 0.5], ["Pd", "2c", "1/3", "2/3", 0], ["Al", "3g", 0.6169, 0, 0.5]], "relaxed_in": "r²SCAN", "starting_structure": "a calculated one from the Alexandria database"}, "values": {"unscreened_plasma_energy_of_free_electrons_eV": 2.46, "least_unscreened_plasma_energy_over_polarisations_eV": 1.71, "polarisation_of_plasmon_and_onset": "along c", "lowest_plasmon_eV": 15.77, "interband_onset_eV": null, "reflectance_percent": {"450 nm": 49, "550 nm": 52, "633 nm": 53, "650 nm": 53}, "permittivity_at_633_nm": {"ε1": 4.7, "ε2": 23}, "dip_in_reflectance": {"wavelength_nm": 410, "reflectance_percent": 47}, "interband_ε2": {"0.5 eV": 36, "0.75 eV": 37, "1 eV": 36, "1.25 eV": 29, "1.5 eV": 28, "2 eV": 22, "3 eV": 16, "5 eV": 11}, "colour_CIELAB": {"L*": 77, "a*": 0, "b*": 3, "C*": 3}, "sunlight_absorbed_by_an_opaque_piece_percent": 46, "daylight_through_a_10_nm_film_percent": 22, "width_of_hyperbolic_range_eV": 0.0, "absorption_of_a_small_sphere_in_water_um2_per_um3": {"400 to 700 nm": 12, "700 to 1350 nm": 4.4}, "mean_interband_ε2_from_800_to_2500_nm": 33}, "ground_state": {"method": "r²SCAN", "program": "dft", "energy_above_hull_meV_per_atom": 53, "magnetic_order": "ferrimagnetic"}, "notes_on_the_results": {"notes": ["The free electrons' plasma energy is 2.46 eV (1.7 across c and 3.5 along c). The plasmon is given for light polarised along c, where the crystal conducts best. That polarisation's ε₁ first rises through zero at 0.66 eV, but with an ε₂ of 35 that is too damped to count as a plasmon. The lowest zero that is sharp, or has little loss, is the plasmon at 15.77 eV.", "For light polarised along c, the ε₂ of the transitions between bands is already over 1 at 0.3 eV, the lowest energy that is looked at, so no onset is given. A clear window, in which it stays under 1 just above the plasmon, is looked for only where the plasmon lies under 5 eV.", "The absorption of a small sphere of it in water has no strong, clear peak between 0.5 and 5 eV, but rises to 47 μm² per μm³ by 5 eV. The sphere's plasmon needs ε₁ near −3.5 and a small ε₂.", "From 3.55 eV to 4.22 eV, ε₁ is negative for one polarisation and positive for another, and that is the widest of several such stretches. But to count as hyperbolic it has to be larger in size than ε₂ in both, and no such range is 0.05 eV wide. Within that stretch it comes nearest at 3.72 eV, where ε is 0.67 + 13i across c and −1.6 + 14i along c."]}, "run_times": {"this_property": ["r²SCAN single point with independent-particle optics (9 atoms, 833 k-points, 123 bands, k·p interpolation between the k-points, spin-polarised): 3.7 min on 4 vCPUs (AMD EPYC)."]}}